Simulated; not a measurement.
{"formula": "ZrCoSn", "space_group": "P-62m", "property": "shifts of the vibrations at Γ with pressure", "method": {"name": "harmonic modes at Γ, from force constants by displacements in r²SCAN, in cells with 2% less and more volume, with the shape and atoms relaxed, in the same magnetic order", "program": "The DFT code, with our own scripts for the modes and their slopes", "known_error": "In our only test on a metal, Sb, the slope was nearly twice the measured one, while in 14 insulators without moments, half of 62 measured slopes, all under 10 cm⁻¹ per GPa, were met within 0.4."}, "notes": ["A Grüneisen parameter is −d ln ν/d ln V, and a slope is that times the frequency over the bulk modulus, both at zero pressure and 0 K.", "In our tests, two codes' Grüneisen parameters differed by up to 0.15 for lines above 170 cm⁻¹, and mostly by up to 0.4 for those from 90 to 150, and none under 90 was compared. For a line near 90 cm⁻¹ that pressure softens fast, they were −5.9 and −4.4.", "In our tests on 20 non-magnetic metals in r²SCAN, 1.5 times the k-points along each axis changed the highest line's Grüneisen parameter by 3% or less in 18, and by 10 and 14% in the other two.", "The k-points can move a metal's low modes far: in our tests a denser mesh raised one by half in one metal, and made a large imaginary one real in another.", "The values leave out spin–orbit coupling.", "The remaining notes are on the crystal's structure and ground state.", "r²SCAN puts the magnetic metals Cr, Fe and Co too low in energy beside many of their compounds, so one that has been made can seem unstable, most of all where that element is among its competing phases.", "r²SCAN can give a metal moments that are too large, or that the real one lacks, and can choose the wrong order."], "caution": "Some of these results are doubtful; see the notes after them.", "structure": {"cell": {"a": 7.137, "c": 3.598}, "sites": [["Zr", "3f", 0.3945, 0, 0], ["Co", "1a", 0, 0, 0], ["Co", "2d", "1/3", "2/3", 0.5], ["Sn", "3g", 0.736, 0, 0.5]], "relaxed_in": "r²SCAN", "starting_structure": "a measured one from the Crystallography Open Database"}, "values": {"highest_mode_slope_cm-1_per_GPa": 3.2, "highest_mode_gruneisen_parameter": 1.71, "least_gruneisen_parameter_of_modes_from_50_cm-1": 1.2, "modes": [{"frequency_cm-1": 107, "symmetry": "A2′", "allowed_in": "neither Raman nor infrared", "gruneisen_parameter": 1.6, "slope_cm-1_per_GPa": 1.2, "kinetic_energy_and_motion": "Sn 62%, Zr 38%"}, {"frequency_cm-1": 122, "symmetry": "A1′", "allowed_in": "Raman", "gruneisen_parameter": 1.9, "slope_cm-1_per_GPa": 1.7, "kinetic_energy_and_motion": "Zr 55%, Sn 45%"}, {"frequency_cm-1": 126, "symmetry": "A2″", "allowed_in": "infrared", "gruneisen_parameter": 1.9, "slope_cm-1_per_GPa": 1.7, "kinetic_energy_and_motion": "Co 85%"}, {"frequency_cm-1": 130, "symmetry": "A1″", "allowed_in": "neither Raman nor infrared", "gruneisen_parameter": 2.0, "slope_cm-1_per_GPa": 1.9, "kinetic_energy_and_motion": "Co 100%"}, {"frequency_cm-1": 132, "symmetry": "E′", "allowed_in": "Raman and infrared", "gruneisen_parameter": 1.2, "slope_cm-1_per_GPa": 1.2, "kinetic_energy_and_motion": "Sn 68%, Co 24%"}, {"frequency_cm-1": 140, "symmetry": "E″", "allowed_in": "Raman", "gruneisen_parameter": 1.6, "slope_cm-1_per_GPa": 1.6, "kinetic_energy_and_motion": "Sn 76%, Zr 24%"}, {"frequency_cm-1": 152, "symmetry": "E″", "allowed_in": "Raman", "gruneisen_parameter": 1.9, "slope_cm-1_per_GPa": 2.1, "kinetic_energy_and_motion": "Zr 76%, Sn 24%"}, {"frequency_cm-1": 154, "symmetry": "E′", "allowed_in": "Raman and infrared", "gruneisen_parameter": 1.6, "slope_cm-1_per_GPa": 1.8, "kinetic_energy_and_motion": "Zr 83%"}, {"frequency_cm-1": 181, "symmetry": "A2″", "allowed_in": "infrared", "gruneisen_parameter": 1.91, "slope_cm-1_per_GPa": 2.5, "kinetic_energy_and_motion": "Zr 66%, Sn 26%"}, {"frequency_cm-1": 195, "symmetry": "E′", "allowed_in": "Raman and infrared", "gruneisen_parameter": 1.89, "slope_cm-1_per_GPa": 2.6, "kinetic_energy_and_motion": "Zr 64%, Co 26%"}, {"frequency_cm-1": 200, "symmetry": "E′", "allowed_in": "Raman and infrared", "gruneisen_parameter": 1.87, "slope_cm-1_per_GPa": 2.7, "kinetic_energy_and_motion": "Co 90%"}, {"frequency_cm-1": 209, "symmetry": "A1′", "allowed_in": "Raman", "gruneisen_parameter": 1.97, "slope_cm-1_per_GPa": 2.9, "kinetic_energy_and_motion": "Sn 55%, Zr 45%"}, {"frequency_cm-1": 209, "symmetry": "A2′", "allowed_in": "neither Raman nor infrared", "gruneisen_parameter": 1.7, "slope_cm-1_per_GPa": 2.5, "kinetic_energy_and_motion": "Zr 62%, Sn 38%"}, {"frequency_cm-1": 221, "symmetry": "E′", "allowed_in": "Raman and infrared", "gruneisen_parameter": 1.75, "slope_cm-1_per_GPa": 2.8, "kinetic_energy_and_motion": "Co 64%, Sn 28%"}, {"frequency_cm-1": 231, "symmetry": "E′", "allowed_in": "Raman and infrared", "gruneisen_parameter": 1.85, "slope_cm-1_per_GPa": 3.0, "kinetic_energy_and_motion": "Co 72%, Sn 26%"}, {"frequency_cm-1": 260, "symmetry": "A2″", "allowed_in": "infrared", "gruneisen_parameter": 1.71, "slope_cm-1_per_GPa": 3.2, "kinetic_energy_and_motion": "Co 85%"}], "bulk_modulus_GPa": 140, "percent_change_of_axes_for_1_percent_of_volume": {"a": 0.3, "c": 0.41}}, "ground_state": {"method": "r²SCAN", "program": "dft", "energy_above_hull_meV_per_atom": 20, "magnetic_order": "antiferromagnetic"}, "notes_on_the_results": {"notes": ["If it's really a metal, free electrons largely hide the infrared lines.", "A separate calculation of its harmonic spectrum, by frozen waves, found no imaginary mode at its own wavevectors."]}, "run_times": {"this_property": ["r²SCAN relaxation in a fixed cell, 7 runs (9 atoms, 686 k-points, spin-polarised): from 28 s to 44 s (both of those: 2 steps) on 16 vCPUs (AMD EPYC), summing to 3.9 min.", "r²SCAN finite-difference Γ-point phonons with their ground state, 3 runs (9 atoms, 686 k-points, spin-polarised): 19 min each on 16 vCPUs (AMD EPYC), summing to 57 min.", "Together these used 16 vCPU-hours."]}}